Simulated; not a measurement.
{"formula": "La2Te4O11", "space_group": "C2/c", "property": "barrier to an ion's migration", "of": {"ion": "La", "charge": 3, "mechanism": "vacancy", "path": "the easiest"}, "method": {"name": "r²SCAN in a supercell, on paths from nudged elastic bands in the learned potential PET-MAD", "program": "The DFT code, with UPET 0.3.1 and ASE 3.30 for the paths", "known_error": ""}, "notes": ["The barrier is the least energy, above the lowest form of one isolated vacancy, at which the hops that were found join into an endless path. The energy to make the vacancy, its binding to other defects, and zero-point motion are left out.", "The supercell has 102 atoms and repeats every 10.2 Å, with the crystal's lattice held. The vacancy is made by removing La³⁺, against a uniform background charge, so no polaron goes with it. A real vacancy may take a lower charge than that.", "The potential's own figures come from structures that the learned potential PET-MAD relaxed and DFT didn't. The potential was trained on r²SCAN, and has no notion of charge.", "The search follows a limited number of forms and hops, and can miss a lower path.", "Fixed settings of the search for hops, unless a run says otherwise: BFGS relaxes the defect's forms to 0.015 eV/Å or for 150 steps, whichever comes first. Each hop is first relaxed halfway along, in up to 5 of the roomiest ways past the atoms in between. Only hops that may bear on a barrier, and a few more, get a band, by one of those ways. Another way gets one only if its middle lies below that band's top, so a lower way can be missed. A band starts with 5 to 9 images between its ends, and has springs of 1 eV/Å² and the improved tangent. FIRE moves it to 0.3 eV/Å or for 25 steps, and then, with its top image climbing and looser limits for the others, to 0.04 eV/Å or for 80 steps. A band that passes a resting place is split there. A top image that hasn't settled is then moved on its own, by BFGS. A hop is given up if its ends relax to other places, if over 0.12 eV/Å is left on its top image, or if an atom jumps over 2.2 Å between images. In a larger cell BFGS relaxes each form and saddle to 0.01 eV/Å or for 110 steps, with a saddle kept from moving along its unstable mode, or along its band if none is found. It counts as lost there if its fastest atom's distance to one of its 4 nearest neighbours changes by over 0.3 Å. Any band still running 120 minutes into the search is stopped, and so is any relaxation at 180 minutes.", "Fixed settings of the denser bands in PET-MAD: up to 12 hops that still have no saddle, and may decide the easiest path or the barrier that was asked for, get such bands from two starts, and keep the lower. Those have 7 to 35 images between their ends, whatever number the run has set, and springs of 5 eV/Å². FIRE moves them whole for up to 250 steps, and only then do their top images climb, by BFGS. They are given up 220 minutes into the search, and in this potential the search's other two limits on time are 180 minutes longer than usual.", "Fixed settings of DFT's correction of a hop: it takes up to 10 quasi-Newton steps, which start from the potential's force constants and move no atom over 0.2 Å. They end once the next is predicted to change the energy by under 0.02 eV, or 0.06 after the last that is allowed, and that change is added. A saddle whose first forces reach 0.15 eV/Å (rms) is also tested by a step off it, if any step is left.", "The values leave out spin–orbit coupling.", "The remaining notes are on the crystal's structure and ground state.", "The gap in r²SCAN is typically 20 to 30% too narrow, by our tests."], "values": {"barrier_eV": 1.87, "path_crosses_the_crystal": "along ⟨110⟩, or along a like direction in a separate row", "hops_calculated_in_DFT": [{"between": "two La sites", "length_Å": 3.91, "saddle_above_the_lowest_form_eV": 1.41}, {"between": "two La sites", "length_Å": 4.02, "saddle_above_the_lowest_form_eV": 1.87}, {"between": "two La sites", "length_Å": 3.95, "saddle_above_the_lowest_form_eV": 2.2}], "neighbours_of_the_moving_ion": {"at_the_limiting_saddle": "4 O at 2.22 to 2.55 Å", "nearest_other_atom_there": "O at 2.70 Å", "nearest_O_there_had_they_not_moved": "1.54 to 2.99 Å", "nearest_O_when_it_is_on_its_lattice_site": "8 at 2.41 to 2.69 Å"}, "by_the_learned_potential_alone": {"barrier_without_size_correction_eV": 1.65, "energies_along_the_limiting_hop_without_size_correction_eV": [0.0, 0.24, 0.69, 1.26, 1.65, 1.24, 0.71, 0.24, 0.0], "limiting_hop_bows_by_Å": 0.1}}, "structure": {"cell": {"a": 12.864, "b": 5.318, "c": 16.556, "beta": 105.32}, "sites": [["La", "8f", 0.1184, 0.2453, 0.038], ["Te", "8f", 0.1177, 0.2278, 0.7019], ["Te", "8f", 0.1324, 0.2203, 0.3723], ["O", "4e", 0, 0.651, 0.25], ["O", "8f", 0.0261, 0.0968, 0.6026], ["O", "8f", 0.075, 0.3754, 0.4527], ["O", "8f", 0.1443, 0.4508, 0.1717], ["O", "8f", 0.2066, 0.0389, 0.9411], ["O", "8f", 0.2513, 0.4281, 0.3722]], "relaxed_in": "r²SCAN", "starting_structure": "a measured one from the Crystallography Open Database"}, "ground_state": {"method": "r²SCAN", "program": "dft", "energy_above_hull_meV_per_atom": 0, "magnetic_order": "none"}, "notes_on_the_results": {"notes": ["The barrier isn't corrected for the strain between the defect and its periodic copies, which is often worth 0.1 eV. The potential's correction, from a cell of 306 atoms (15.9 Å), wasn't applied, since its energies shift there against each other by up to 0.27 eV, which is more than strain would explain, so the cell's size may matter more than usual. The potential's own barrier is about the same in both cells, at 1.65 and 1.61 eV. By a sum over point charges, the charge's interaction with its copies makes the barrier too high by about 2.4 eV divided by the static permittivity, which wasn't calculated.", "On the potential's vacancy and saddle, r²SCAN found forces of 0.16 eV/Å (rms). Relaxing them in r²SCAN moved atoms by up to 0.10 Å. That took 1 step for the vacancy and 1 step for the saddle.", "Of 4 candidate hops, the potential has a finished band for each. With no correction for the cell's size, it has the limiting hop's top at 1.65 eV. The lowest hop that this calculation left to the potential is one of 5.32 Å along b, with its top at 2.79 eV.", "By the potential alone, on structures that it relaxed and with its size corrections, joining hops into one network in the ab plane takes 0.42 eV more than its own easiest path.", "No barrier is given for all three directions, since La's sites don't join up in all three directions by hops of up to 6.3 Å, the longest that the search follows.", "In the supercell the potential has 1.65 eV for the saddle that limits its own easiest path, and on the same structures, with no atom moved, a second potential, PET-OMat, has 1.78 eV."]}, "run_times": {"this_property": ["The learned potential PET-MAD, relaxations and nudged elastic bands for a vacancy's hops, then single points of the smaller cell in PET-OMat (101 atoms, at least 4 paths, minima and saddles relaxed again with 305 atoms): 8.6 min on 16 vCPUs (AMD EPYC).", "The learned potential PET-MAD, finite-difference Hessian to precondition DFT's steps, 4 runs (101 atoms): 89 to 94 s each on 4 vCPUs (Intel Xeon), summing to 6.1 min.", "r²SCAN single point, 10 runs (101 atoms, 1 k-point, charged cell): 44 s to 1.8 min each on 4 vCPUs (Intel Xeon), summing to 9.9 min.", "Together these used 3.3 vCPU-hours."]}}